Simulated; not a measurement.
{"formula": "RhPuF6", "space_group": "R-3", "property": "magnetic ground state among collinear orders", "method": {"name": "r²SCAN", "program": "dft", "known_error": "On compounds of Ce, Yb and the actinides in our tests, it told rightly whether a magnet has a net moment or is an antiferromagnet in 29 of 41, and gave moments to 30 of 43 that have no magnetic order."}, "notes": ["The moments are spins alone, and a site's is that within a sphere whose radius is about 0.4 of its atom's shortest bond.", "The values with spin–orbit coupling rest on a further run, with no atom moved and the spins started along c. All the others leave it out. A small change in an actinide's spin doesn't show that the coupling matters little.", "A partly filled 5f shell has several states in r²SCAN, and a calculation can end in one that is up to 0.1 eV per atom above the lowest, with another gap and another ranking of the magnetic orders.", "The moments on plutonium are the spins alone, without the orbital moment, which opposes the spin and is usually as large or larger. The real moments on plutonium, and their order, may be quite different, or they may vanish. With five 5f electrons plutonium's real moment is about 1 μB at most, and with six it is zero, so a larger spin here doesn't mean a larger real moment.", "r²SCAN puts the filled 5f levels of plutonium too high and the empty ones too low, so the real gap may be much wider than r²SCAN's, as it was by 1.5 to 2 eV in our tests of three dioxides.", "The ground state's two gaps alone don't show whether spin–orbit coupling has inverted the bands.", "With spin–orbit coupling a gap in r²SCAN is usually too narrow, unless the bands are inverted, so it needn't be nearer the real one than the gap without."], "caution": "Some of these results are doubtful; see the notes after them.", "structure": {"cell": {"a": 5.194, "c": 15.507}, "sites": [["Rh", "3a", 0, 0, 0], ["Pu", "3b", 0, 0, 0.5], ["F", "18f", 0.0287, 0.3604, 0.7438]], "relaxed_in": "r²SCAN", "starting_structure": "a calculated one from the Alexandria database"}, "values": {"magnetic_order": "ferromagnetic", "kind_of_order_is_decided_in_this_method": false, "net_moment_μB_per_formula_unit": 5.0, "magnetisation_T": 0.48, "site_moments_μB": {"Rh": 0.07, "Pu": 4.33}, "with_spin_orbit": {"sizes_of_spin_moments_μB": {"Pu": 4.16}, "net_spin_moment_μB_per_formula_unit": 4.86}, "without_it_on_the_same_k_points": {"sizes_of_spin_moments_μB": {"Pu": 4.33}, "net_spin_moment_μB_per_formula_unit": 5.0}, "list_of_orders_from_another_structure_or_filling": [{"order": "parallel spins", "energy_meV_per_magnetic_atom": 0}, {"order": "spins opposed in all of the Pu–Pu pairs at 5.12 Å, all at 5.17 Å and all at 5.90 Å", "energy_meV_per_magnetic_atom": 0.9}, {"order": "spins opposed in all of the Pu–Pu pairs at 5.12 Å, none at 5.17 Å and none at 5.90 Å", "energy_meV_per_magnetic_atom": 1.4}, {"order": "spins opposed in none of the Pu–Pu pairs at 5.12 Å, none at 5.17 Å and all at 5.90 Å", "energy_meV_per_magnetic_atom": 2.5}]}, "ground_state": {"method": "r²SCAN", "program": "dft", "energy_above_hull_meV_per_atom": 120}, "notes_on_the_results": {"notes": ["Opposed spins lay about as low or lower in the rougher runs, and that order may not have been relaxed in the structure by which parallel spins then gained, so the kind of order isn't decided.", "By their coarse meshes of k-points, the list's energies can be several meV off.", "The runs in the list of orders had another structure, spin state or filling of the orbitals than the ground state, so their energies don't measure the coupling of its spins.", "This is the lowest state found from 13 collinear starts. The list's distances and energies, per Pu, are from rougher runs with fewer k-points, on one structure close to the final one. With the two compared states relaxed and with the full k-points, the best other state (spins opposed in all of the pairs at 5.12 Å, none at 5.17 Å and none at 5.90 Å) lies 1.5 meV per Pu higher. The list leaves out further states, from +2.5 up.", "Parallel spins gain 322 meV per Pu on leaving the crystal's symmetry, under which the electrons share a degenerate level's orbitals equally. That comes from filling some of those orbitals rather than others, together with the distortion, and mostly from the filling if the atoms hardly move.", "Spin–orbit coupling, which the search of orders leaves out, splits an f shell's levels by itself, so the real crystal may gain nothing by distorting.", "A distortion to a lower symmetry strains the crystal by up to 2.7% and shifts atoms by up to 0.09 Å, which is averaged out in the structure that is given."]}}